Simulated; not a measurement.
{"formula": "BaAl2Sb2O7", "space_group": "R32", "property": "point defect", "of": {"defect": "F on O's site", "site": ["O", "3b", 0, 0, 0.5]}, "method": {"name": "r²SCAN supercell at one k-point, searched from several starting structures in PBEsol, corrected for its size, and set against HSE06's band edges", "program": "VASP 6.6.1, with our DFT code for the band edges and the permittivity, and pydefect 0.10.1 for the correction", "known_error": "Twenty donors' levels were 0.15 eV from measured ones on average, but the seven deeper than 0.1 eV were 0.4 off and the worst 1.4; formation energies were 0.5 eV off for Schottky and Frenkel pairs, nearly all in halides, and a like calculation of neutral oxygen vacancies was 0.8 eV off."}, "notes": ["Charges from +1 to −1 were calculated, in a supercell of 48 atoms whose images lie 10.2 Å apart. There, at one mean-value k-point, away from Γ, VASP relaxed nine defect structures with PBEsol, and then, with r²SCAN, the best at each charge that the defect held. A relaxation stops, often at its first step in the second functional, once it is predicted to gain under 4 meV more in the first or 8 meV in the second, and that gain is counted. One that runs out of steps may have up to 50 meV left. The size correction (after Kumagai and Oba) uses a static permittivity of 6.3 to 9.1 by axis. Of two sites it is on the one that is lowest at a charge of +1, by 0.06 eV in PBEsol. Its other charges were started only there, and on another site its levels may differ.", "The remaining notes are on the crystal's structure and ground state.", "The gap in r²SCAN is typically 20 to 30% too narrow, by our tests."], "caution": "Some of these results are doubtful; see the notes after them.", "values": {"host_band_gap_eV": 4.44, "stable_charges": null, "transition_levels": [{"charges": "+1/0", "above_valence_band_eV": null, "below_conduction_band_eV": null}, {"charges": "0/-1", "above_valence_band_eV": null, "below_conduction_band_eV": null}], "formation_energy_with_fermi_level_at_valence_band_top_eV": {"+1": -1.11, "0": null, "-1": 6.84}, "formation_energy_with_fermi_level_in_mid_gap_eV": 1.11, "growth_for_these_energies": {"favours_the_defect": "most", "chemical_potentials_from_elements_at_0_K_eV": {"F": -4.17, "O": -2.44}, "in_equilibrium_with": ["elemental Sb", "solid BaAl₂O₄ from the Materials Project", "solid Ba₂Sb₂O₅ from the Materials Project", "solid BaAl₄Sb₂O₁₂ from the Materials Project", "solid Ba₂Al₃O₆F (structure by analogy)"]}, "unpaired_electrons": {"+1": 0, "0": 1, "-1": 0}}, "structure": {"cell": {"a": 5.461, "c": 24.014}, "sites": [["Ba", "3a", 0, 0, 0], ["Al", "6c", 0, 0, 0.4286], ["Sb", "6c", 0, 0, 0.2205], ["O", "3b", 0, 0, 0.5], ["O", "18f", -0.0001, 0.5899, 0.0691]], "relaxed_in": "r²SCAN", "starting_structure": "a calculated one from the Materials Project"}, "ground_state": {"method": "r²SCAN", "program": "our DFT code", "energy_above_hull_meV_per_atom": 2, "magnetic_order": "none"}, "notes_on_the_results": {"notes": ["Aligned by the mean electrostatic potential, HSE06's valence-band top lies 0.46 eV below r²SCAN's, and its conduction-band bottom 0.22 eV above r²SCAN's, whose gap is 3.76 eV with the supercell's settings. These values leave out spin–orbit coupling, which hardly changes the ground state's gap. Unless it is said below, a deep level stays put while those edges move, so its depth changes by that edge's shift.", "The charges' crossing (+1/−1) lies 3.97 eV above the valence-band top.", "At a charge of +1, it has 2 Al at 1.81 Å, where O had 2 Al at 1.72 Å. At a charge of −1, it has 2 Al at 1.81 Å, where O had 2 Al at 1.72 Å. At a charge of 0 the defect has the localised electron. 26% of its orbital is on one Sb, with 19% in all on two more Sb and 22% in all on three O, up to 4.9 Å away. The first Sb's 3 bonds to O, of 1.95 to 1.97 Å, lengthen by between 0.02 and 0.07 Å.", "These energies put the crystal 2 meV per atom above its competing phases of other formulas, which is within the functional's error, so it is taken as level with them, which narrows the chemical potentials' range or fixes them.", "The following capture's numbers are only for information, and aren't settled, since the energy of one of its two charges isn't. At a charge of 0 the defect can capture a hole from the valence-band top, which frees 3.50 eV. The atoms then move, by 4.5 amu^½ Å in mass-weighted distance, and give 0.70 eV to phonons, so the emission peaks at 2.80 eV. Of that relaxation, 0.31 eV is the correction for the cell's size, mostly for the ions' polarisation beyond it. The motion and its forces are only those within the cell. By the forces that set off that motion, the phonons' mean energy is 55 meV, and so the Huang–Rhys factor is 13. That makes the band 0.46 eV wide at half its height in the cold, and 0.52 eV at 300 K. The two states' parabolas cross 2.8 eV up, which is the classical barrier to capture without light. Any error in HSE06's gap passes into these energies.", "At a charge of −1 the extra electrons spread widely from each of the search's usual starting structures that settled in PBEsol, whose conduction band lies too low. So two distorted starting structures were relaxed again at a k-point where that band lies 0.55 eV higher. The lowest structure that kept those electrons localised was relaxed in r²SCAN at the usual k-point, and kept them there too.", "At a charge of 0 the electron is loosely trapped. In our tests such ones came out up to 1.1 eV deeper than in HSE06, so that charge's energy and levels aren't settled.", "These numbers aren't settled, and are only for information. The charges that came out stable are +1, 0 and −1. With the Fermi level at the valence-band top, the formation energy came out at 2.40 eV at a charge of 0. A localised carrier's energy is from an orbital of the distorted cell without it, and moves with its band edge from r²SCAN to HSE06. Counted from the valence-band top, the runs put the level (+1/0) at 3.50 eV and the level (0/−1) at 4.44 eV.", "F₂ and O₂ are taken as no richer than at 1000 K and 1 bar, and all else is at 0 K. With the Fermi level less than 1.11 eV above the valence-band top its energy is below zero, so it would form until it had pushed the Fermi level back.", "Only the nearest neighbours are listed, so longer bonds may be left out. HSE06 often makes so wide a gap too narrow, by a few tenths of an eV or, in the widest, by over 2 eV, so levels may lie further from one edge or both than is given, and one just inside the true gap may be missed. The edges' error also passes into the formation energies of charged states, and of those with a shallow or localised carrier."]}, "run_times": {"this_property": ["Our DFT code, r²SCAN single point (12 atoms, 49 k-points): 8 s on 4 vCPUs (AMD EPYC).", "Our DFT code, HSE06 single point with band energies (12 atoms, 36 k-points, bands at 2 k-points): 34 s on 16 vCPUs (AMD EPYC).", "Our DFT code, r²SCAN single point with band energies (12 atoms, 108 k-points, bands at 4 k-points): 12 s on 4 vCPUs (AMD EPYC).", "Our DFT code, r²SCAN DFPT Γ-point phonons, permittivity and Born charges with their ground state (12 atoms, 49 k-points, further k-points of its own for the field's response): 14 s on 16 vCPUs (AMD EPYC).", "pydefect, finite-size charge corrections, 16 runs: 2 to 4 s each on 4 vCPUs, summing to 43 s.", "Its runs, timed or not, include those on the perfect crystal, and any on an element, but not those behind its hull of competing phases."]}}